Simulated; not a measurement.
{"formula": "Sr3La2YTe6", "space_group": "C2/m", "property": "electric field gradients and quadrupole couplings", "method": {"name": "r²SCAN+rVV10", "program": "dft", "known_error": "In our tests on 74 crystals, 83 quadrupole couplings of various elements lay typically 10% from the measured ones, and within 25% four times in five, though small ones can be far off."}, "notes": ["The gradients are for atoms at rest. Vzz is the tensor's principal value of largest size. A coupling is the size of eQVzz/h, for the isotope's tabulated quadrupole moment Q (Stone, IAEA, INDC(NDS)-0833, 2021). A site's number counts its element's sites in the structure's order.", "Spin–orbit coupling is left out, which can move the gradients at and beside Te. In our tests it moved some heavy elements' by next to nothing, and Bi's in Bi₂Se₃ by over half."], "caution": "Some of these results are doubtful; see the notes after them.", "values": {"sites": {"Sr1": {"Vzz_1e21_V_per_m2": -2.47, "asymmetry": 0.23, "isotope": "87Sr", "quadrupole_coupling_size_MHz": 18.2, "highest_NQR_line_MHz": 3.03}, "Sr2": {"Vzz_1e21_V_per_m2": 1.23, "asymmetry": 0.27, "isotope": "87Sr", "quadrupole_coupling_size_MHz": 9.09, "highest_NQR_line_MHz": 1.51}, "La": {"Vzz_1e21_V_per_m2": -0.33, "asymmetry": 0.77, "Vzz_axis": "along c", "isotope": "139La", "quadrupole_coupling_size_MHz": 1.64, "highest_NQR_line_MHz": 0.329}, "Y": {"Vzz_1e21_V_per_m2": -0.88, "asymmetry": 0.03}, "Te1": {"Vzz_1e21_V_per_m2": 4.14, "asymmetry": 0.04}, "Te2": {"Vzz_1e21_V_per_m2": 0.67, "asymmetry": 0.07}, "Te3": {"Vzz_1e21_V_per_m2": -4.88, "asymmetry": 0.15}}}, "structure": {"cell": {"a": 20.083, "b": 4.556, "c": 9.244, "beta": 104.49}, "sites": [["Sr", "2a", 0, 0, 0], ["Sr", "4i", 0.3311, 0, 0.665], ["La", "4i", 0.3327, 0, 0.1641], ["Y", "2c", 0, 0, 0.5], ["Te", "4i", 0.1607, 0, 0.5826], ["Te", "4i", 0.1664, 0, 0.0836], ["Te", "4i", 0.5002, 0, 0.2647]], "relaxed_in": "r²SCAN+rVV10", "starting_structure": "a calculated one from the Alexandria database"}, "ground_state": {"method": "r²SCAN+rVV10", "program": "dft", "energy_above_hull_meV_per_atom": 44, "magnetic_order": "none"}, "notes_on_the_results": {"notes": ["At La, a coarser mesh of k-points changes the gradient by 21%.", "At Sr1, Sr2, Y, Te1, Te2 and Te3, a coarser mesh of k-points may change the gradient by up to a quarter, or by 0.04 × 10²¹ V/m² where it is small."]}, "run_times": {"this_property": ["r²SCAN+rVV10 single point with electric field gradients, 2 runs (12 atoms): 13 s (240 k-points) and 54 s (525 k-points) on 16 vCPUs."]}}